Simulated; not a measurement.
{"formula": "Ag5BiF8", "space_group": "I-4m2", "property": "Seebeck coefficient against doping and temperature", "of": {"carriers": "electrons"}, "method": {"name": "Boltzmann equation at a constant relaxation time, on r²SCAN's bands with spin–orbit coupling", "program": "The DFT code and BoltzTraP2 26.3.1", "known_error": "In our only tests with gaps over 1 eV in r²SCAN, on three oxides and TiCoSb, whose gaps reach 2.2 eV, it fell short of all 14 measured coefficients, typically by a third."}, "notes": ["BoltzTraP2 interpolated the bands from 62 k-points that symmetry leaves distinct, and misses further points near the edges by about 1 meV.", "Each mass is that of one parabolic band with as many electrons and the same conductivity or Seebeck coefficient.", "The values without an axis are for grains of all orientations side by side.", "While one sign of carrier conducts, the coefficient depends on how the relaxation time changes with energy, and not on its length. The second set of values has scattering in proportion to the density of states, which in doped crystals missed measurements by more, nearly always falling short, and sometimes had the wrong sign.", "The highest power factor is sought among the dopings of 10¹⁷ to 10²¹ per cm³ that give the coefficient the carriers' own sign, and leave the Fermi level within 0.5 eV of the gap.", "Doping only moves the Fermi level in the static crystal's bands, which is crude at 10²¹ per cm³. Phonon drag and polarons are left out, and whether the crystal can be so doped or so heated isn't calculated.", "The remaining notes are on the crystal's structure and ground state.", "r²SCAN puts Cu's and Ag's filled d levels too high, so such a compound's gap is typically 1 to 2 eV too narrow, and can close."], "caution": "Some of these results are doubtful; see the notes after them.", "structure": {"cell": {"a": 7.478, "c": 7.419}, "sites": [["Ag", "2a", 0, 0, 0], ["Ag", "8i", 0.249, 0, 0.328], ["Bi", "2c", 0, 0.5, 0.25], ["F", "8i", 0.2051, 0, 0.6539], ["F", "8i", 0.3168, 0, 0.0143]], "relaxed_in": "r²SCAN", "starting_structure": "a calculated one from the Alexandria database"}, "values": {"net_doping_per_cm3": [1e+18, 1e+19, 1e+20, 1e+21], "seebeck_coefficient_microvolt_per_K": {"300 K": [-590, -392, -197, -49], "600 K": [-663, -465, -268, -92], "900 K": [-707, -508, -311, -126]}, "seebeck_coefficient_with_scattering_by_density_of_states_microvolt_per_K": {"300 K": [-566, -369, -178, -35], "600 K": [-638, -440, -244, -70], "900 K": [-678, -480, -283, -99]}, "seebeck_coefficient_by_axis_microvolt_per_K": {"a": {"300 K": [-585, -387, -193, -45], "600 K": [-657, -459, -262, -87], "900 K": [-700, -502, -305, -121]}, "c": {"300 K": [-616, -418, -222, -61], "600 K": [-692, -493, -295, -109], "900 K": [-733, -534, -336, -141]}}, "conductivity_over_relaxation_time_1e18_per_ohm_m_s": {"300 K": [0.018, 0.18, 1.8, 19], "600 K": [0.019, 0.19, 1.9, 19], "900 K": [0.019, 0.19, 1.9, 18]}, "conductivity_over_relaxation_time_by_axis_1e18_per_ohm_m_s": {"a": {"300 K": [0.023, 0.23, 2.3, 22], "600 K": [0.023, 0.23, 2.3, 22], "900 K": [0.022, 0.22, 2.2, 21]}, "c": {"300 K": [0.0078, 0.078, 0.84, 13], "600 K": [0.0099, 0.1, 1.0, 13], "900 K": [0.011, 0.11, 1.2, 13]}}, "undoped_seebeck_coefficient_microvolt_per_K": {"900 K": -814}, "undoped_seebeck_coefficient_with_scattering_by_density_of_states_microvolt_per_K": {"900 K": -1016}, "undoped_seebeck_coefficient_by_axis_microvolt_per_K": {"a": {"900 K": -874}, "c": {"900 K": -609}}, "undoped_conductivity_over_relaxation_time_1e18_per_ohm_m_s": {"900 K": 0.00024}, "undoped_conductivity_over_relaxation_time_by_axis_1e18_per_ohm_m_s": {"a": {"900 K": 0.00028}, "c": {"900 K": 0.00016}}, "undoped_carriers_of_each_sign_per_cm3": {"900 K": 1.1e+16}, "fermi_level_above_the_conduction_band_bottom_eV": {"300 K": [-0.12, -0.06, 0.01, 0.19], "600 K": [-0.28, -0.16, -0.03, 0.18], "900 K": [-0.46, -0.28, -0.09, 0.16]}, "conductivity_mass_in_electron_masses": {"300 K": [1.5, 1.5, 1.5, 1.5], "600 K": [1.5, 1.5, 1.5, 1.5], "900 K": [1.5, 1.5, 1.5, 1.5]}, "seebeck_mass_in_electron_masses": {"300 K": [2.1, 2.1, 2.0, 1.6], "600 K": [1.9, 1.9, 1.8, 1.6], "900 K": [1.7, 1.7, 1.7, 1.6]}, "highest_power_factor_over_relaxation_time_1e10_W_per_m_K2_s": {"300 K": 7.6, "600 K": 18, "900 K": 30}, "doping_at_that_power_factor_per_cm3": {"300 K": 2e+20, "600 K": 4e+20, "900 K": 7e+20}, "seebeck_coefficient_at_that_power_factor_microvolt_per_K": {"300 K": -152, "600 K": -150, "900 K": -154}, "gap_of_these_bands_eV": 1.79}, "ground_state": {"method": "r²SCAN", "program": "dft", "energy_above_hull_meV_per_atom": 7, "magnetic_order": "none"}, "notes_on_the_results": {"notes": ["The bands have a gap of 1.79 eV, against a gap of 1.84 eV without spin–orbit coupling.", "Within 0.3 eV of their bottom, the conduction bands have minima at Γ (one valley).", "The undoped values hang on the gap, and the coefficient above all on the assumption that electrons and holes have the same relaxation time. At 900 K they hold only for a perfect crystal, since a real one's defects can outnumber so few carriers. At 900 K the coefficient can be tens of μV/K off, since the sums count no state over 18 kT from the Fermi level. At 300 and 600 K the gap is too wide for the sums to give them.", "The remaining notes are on the crystal's structure and ground state.", "Another structure of this formula, one built by analogy with a form of TlAg₅F₈, in space group I-4, lies 6 meV per atom below the crystal."]}, "run_times": {"this_property": ["r²SCAN+SOC single point with band energies, 2 runs (14 atoms, 45 k-points): 15 s (bands at 27 k-points) and 41 s (bands at 75 k-points) on 16 vCPUs.", "BoltzTraP2, band interpolation and Boltzmann transport (14 atoms, 30 bands, 62 irreducible k-points): 10 s on 4 vCPUs (Intel Xeon).", "BoltzTraP2, band interpolation and search for valleys (14 atoms, 30 bands, 62 irreducible k-points): 2 s on 4 vCPUs (Intel Xeon).", "Together these used 16 vCPU-minutes."]}}